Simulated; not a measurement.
{"formula": "Ga8BiAs7", "space_group": "F-43m", "property": "core-level binding energy in X-ray photoemission", "of": {"line": "As 3d5/2"}, "method": {"name": "HSE06 without the valence electrons' spin–orbit coupling, with a core electron taken out of one atom in a supercell of 64 atoms, and the valence electrons relaxed (ΔSCF)", "program": "dft", "known_error": "In our tests without moments, this calculation in HSE06 put 15 measured lines of elements past Ti too low by 0.4 to 2.8 eV, so only differences between one element's crystals should be set against measurements."}, "notes": ["The hole leaves the supercell charged. The DFT code adds 0.13 eV for its periodic images, with the electrons' permittivity of 14.0 that it gives in r²SCAN.", "Counted from the valence band's top, an energy tells as much of that top as of the atom's charge, and a spectrum that is counted from the Fermi level would lie higher.", "If the valence band's top is mainly of the p states of Bi, spin–orbit coupling would raise it, and the energy with it, by tenths of an eV.", "The sites of As are numbered as the structure lists them, and a value without a site is the mean over its atoms.", "The energies are the calculation's own, with no measured line to set their scale. In the supercell, the DFT code's search for a lower state of the electrons was off. Satellites, vibrations and surfaces are left out.", "The remaining notes are on the crystal's structure and ground state.", "Without spin–orbit coupling, the gap in r²SCAN of a compound of Pb, Bi or Po can be far wider than the real one, as it is in PbTe and Bi₂Te₃.", "With spin–orbit coupling a gap in r²SCAN is usually too narrow, so it needn't be nearer the real one than the gap without."], "structure": {"cell": {"a": 11.507}, "sites": [["Ga", "16e", 0.1312, 0.1312, 0.1312], ["Ga", "16e", 0.6246, 0.6246, 0.6246], ["Bi", "4a", 0, 0, 0], ["As", "4b", 0.5, 0.5, 0.5], ["As", "24g", 0.0001, 0.25, 0.25]], "relaxed_in": "r²SCAN", "starting_structure": "an ordered model of a disordered alloy, made by putting other elements into a structure from the Materials Project or the Crystallography Open Database and relaxing it with the learned potential PET-OMat"}, "values": {"binding_energy_from_the_valence_band_top_eV": 40.35, "binding_energy_from_the_valence_band_top_by_site_eV": {"As1": 40.43, "As2": 40.34}, "counted_from": "the valence band's top"}, "ground_state": {"method": "r²SCAN", "program": "dft", "energy_above_hull_meV_per_atom": 37, "magnetic_order": "none"}, "notes_on_the_results": {"notes": ["The same calculation in plain r²SCAN gives a mean of 41.43 eV. Part of that difference is the core's own, and alike in all of the element's crystals."]}, "run_times": {"this_property": ["HSE06 single point (16 atoms, 32 k-points): 61 s on 16 vCPUs (AMD EPYC).", "r²SCAN DFPT permittivity and Born charges with their ground state (16 atoms, 5×5×5 k-mesh, 7×7×7 k-mesh for the density and further k-points of its own for the field's response): 82 s on 16 vCPUs (AMD EPYC).", "pydefect, image-charge correction: 1 s on 4 vCPUs (Intel Xeon).", "HSE06 ΔSCF core-level binding energy from a ground state and a spin-polarised core-hole run, 2 runs (64 atoms, 2×2×2 k-mesh): 67 to 74 min each on 32 vCPUs (Intel Xeon).", "r²SCAN single point (16 atoms, 32 k-points): 11 s on 4 vCPUs (AMD EPYC).", "r²SCAN ΔSCF core-level binding energy from a ground state and a spin-polarised core-hole run, 2 runs (64 atoms, 2×2×2 k-mesh): 2.4 to 3.4 min each on 16 vCPUs (AMD EPYC).", "Together these used 77 vCPU-hours."]}}